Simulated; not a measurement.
{"formula": "NaMgF3", "space_group": "Pnma", "property": "relaxed structure and ground state", "method": {"name": "PBEsol", "program": "dft", "in_general": "The crystal is relaxed with density functional theory in a plane-wave PAW code, using PBEsol, a GGA functional, with spin. DFT starts from a learned potential's guess (PET-MAD or PET-OMat) where that lies near the starting structure, and from the starting structure too where the guess goes far. A few collinear magnetic orders are tried wherever a moment survives, and the relaxation keeps the starting symmetry unless such an order lowers it. All this is at 0 K, for perfectly ordered crystals, without zero-point energy, spin–orbit coupling, a Hubbard U or long-range dispersion forces."}, "values": {"volume_Å3_per_atom": 11.3, "density_g_per_cm3": 3.06, "formation_energy_eV_per_atom": -3.232, "band_gap_eV": 6.87, "least_direct_gap_eV": 6.87, "magnetic_order": "none"}, "structure": {"cell": {"a": 5.506, "b": 7.667, "c": 5.355}, "sites": [["Na", "4c", 0.0495, 0.25, 0.4868], ["Mg", "4a", 0, 0, 0], ["F", "4c", 0.4687, 0.25, 0.5938], ["F", "8d", 0.205, 0.5491, 0.7024]], "relaxed_in": "PBEsol", "starting_structure": "a measured one from the Crystallography Open Database", "before_relaxation": {"space_group": "Pnma", "cell": {"a": 5.489, "b": 7.669, "c": 5.362}, "sites": [["Na", "4c", 0.044, 0.25, 0.4906], ["Mg", "4a", 0, 0, 0], ["F", "4c", 0.4727, 0.25, 0.5863], ["F", "8d", 0.2041, 0.547, 0.703]]}}, "measured": ["Measured at 300 K: a = 5.489 Å, b = 7.669 Å and c = 5.362 Å (Mitchell et al., Physics and Chemistry of Minerals, 2007; COD 9010943). The relaxed volume is 0.1% larger. In the measured cell, the relaxed fractional coordinates put every atom within 0.05 Å of its measured place."], "notes_on_the_results": {"notes": ["Relaxed NaMgF₃: space group Pnma, 20 atoms in the primitive cell, 11.30 Å³ per atom, 3.06 g/cm³", "Neighbours: Na has 8 F at 2.29 to 2.71 Å [1 more F at 3.14 Å]. Mg has 6 F at 1.99 Å [MgF₆ octahedron]. F1 has 2 Mg at 1.99 Å (149° apart) and 2 Na at 2.29 and 2.38 Å. F2 has 2 Mg at 1.99 Å (150° apart) and 3 Na (1 at 2.32, 1 at 2.55 and 1 at 2.71 Å). The shortest Na–Mg distance is 3.14 Å, Na–Na 3.74 Å and Mg–Mg 3.83 Å.", "Formation energy: −3.232 eV per atom, from bcc Na (space group Im-3m), hcp Mg (space group P6_3/mmc) and F₂ molecules.", "Magnetism: no moments survive from a start with parallel spins.", "Band gap (PBEsol): 6.87 eV, direct, at Γ."]}, "run_times": {"this_calculation": ["The learned potential PET-MAD, first guess at the structure, which DFT may not use (20 atoms): 10 s on 4 vCPUs (AMD EPYC).", "PBEsol single point, 2 runs (20 atoms): 8 s (36 k-points, spin-polarised) and 8 s (200 k-points) on 4 vCPUs (AMD EPYC).", "PBEsol relaxation (20 atoms, 36 k-points, 4 steps): 10 s on 4 vCPUs (AMD EPYC).", "PBEsol single point with band energies, 2 runs (20 atoms, 36 k-points): 3 s (bands at 4 k-points) and 11 s (bands at 72 k-points) on 4 vCPUs (AMD EPYC).", "Together these used 3.3 vCPU-minutes."]}}